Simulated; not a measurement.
{"formula": "Sr2RhGa6", "space_group": "P-3m1", "property": "relaxed structure and formation energy", "method": {"name": "r²SCAN", "program": "dft", "known_error": "On alloys and other crystals with few anions or none in our tests, it missed measured formation enthalpies by 0.05 eV per atom and volumes by 1.5% on average. Its competing phases and elements may have used any of our builds. Put on one zero, their energies agreed within 0.13 meV per atom in nine of ten, but about one magnetic run in fifty ended in another state."}, "notes": ["A learned potential took the relaxation's first steps, and DFT finished it. No distortion of lower symmetry was looked for, except any that an order of spins or orbitals brings, so the crystal may be unstable against one.", "The hull is built from a list of measured and predicted phases of these elements, in the same method. Most of those were relaxed by a learned potential and then loosely by DFT, which in a few left the potential's cell as it was.", "In our tests the cohesive energies of 22 transition metals missed by 0.4 eV per atom on average, and a compound carries its elements' errors in proportion.", "The states at the Fermi level are averaged over about 0.1 eV.", "The formation energy is relative to fcc Sr (ferromagnetic in r²SCAN, unlike the real metal; the moments lower that metal by about 8 meV per Sr atom), fcc Rh and α-Ga.", "Our list of phases has no other structure of this formula, so none was compared."], "values": {"formation_energy_eV_per_atom": -0.489, "energy_above_hull_meV_per_atom": 111, "cohesive_energy_eV_per_atom": 3.38, "band_gap_eV": 0.0, "states_at_fermi_level_per_eV_per_atom": 0.4, "unenhanced_sommerfeld_coefficient_mJ_per_K2_per_mol_of_atoms": 0.95, "density_g_per_cm3": 6.33, "volume_Å3_per_atom": 20.32, "magnetic_order": "none", "dimensions_of_bonding": 3, "is_polar": false, "nearest_neighbours_Å": {"Rh–Ga": 2.59, "Sr–Ga": 3.16}, "neighbours": {"Sr": "12 Ga (6 at 3.16, 3 at 3.32 and 3 at 3.50 Å), 3 Rh at 3.58 Å and 3 Sr at 3.91 Å", "Rh": "6 Ga at 2.59 Å and 6 Sr at 3.58 Å [icosahedron]", "Ga": "1 Rh at 2.59 Å, 6 Ga (2 at 2.66, 2 at 2.99 and 2 at 3.00 Å) and 4 Sr (2 at 3.16, 1 at 3.32 and 1 at 3.50 Å)"}, "lowest_mixture_of_other_formulas": [{"formula": "SrGa2", "space_group": "P6/mmm", "share_of_atoms": 0.611, "formation_energy_eV_per_atom": -0.602, "structure_is_from": "the Materials Project"}, {"formula": "Rh3Ga5", "space_group": "P-1", "share_of_atoms": 0.296, "formation_energy_eV_per_atom": -0.633, "structure_is_from": "the Materials Project"}, {"formula": "SrGa4", "space_group": "I4/mmm", "share_of_atoms": 0.093, "formation_energy_eV_per_atom": -0.479, "structure_is_from": "the Materials Project"}], "energy_above_that_mixture_meV_per_atom": 111}, "structure": {"cell": {"a": 5.993, "c": 5.879}, "sites": [["Sr", "2d", "1/3", "2/3", 0.1549], ["Rh", "1a", 0, 0, 0], ["Ga", "6i", 0.1668, 0.8332, 0.6719]], "relaxed_in": "r²SCAN", "before_relaxation": {"source": "a calculated one from the Alexandria database", "space_group": "P-3m1", "cell": {"a": 6.078, "c": 5.878}, "sites": [["Sr", "2d", "1/3", "2/3", 0.1586], ["Rh", "1a", 0, 0, 0], ["Ga", "6i", 0.1684, 0.8316, 0.6734]]}}, "notes_on_the_results": {"notes": ["No lower state came from starting with parallel or opposed spins."]}, "run_times": {"relaxation_and_ground_state": ["The learned potential PET-MAD, first guess at the structure, which DFT may not use (9 atoms): 11 s on 4 vCPUs (Intel Xeon).", "r²SCAN single point, 6 runs (9 atoms): from 12 s (180 k-points, light settings) to 20 s (180 k-points, spin-polarised, light settings) on 4 vCPUs (AMD EPYC), summing to 90 s.", "r²SCAN single point, 3 runs (18 atoms, spin-polarised, light settings): from 8 s to 13 s (both of those: 108 k-points) on 16 vCPUs (AMD EPYC), summing to 33 s.", "r²SCAN relaxation, 2 runs (9 atoms): 9 s (252 k-points, 6 steps) and 14 s (675 k-points, 5 steps) on 16 vCPUs (AMD EPYC).", "r²SCAN single point with band energies (9 atoms, 336 k-points, bands at 177 k-points): 13 s on 16 vCPUs (AMD EPYC).", "Together these used 25 vCPU-minutes."]}}